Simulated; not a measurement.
{"formula": "BaZrSe3", "space_group": "P6_3/mmc", "property": "surface energy and work function", "of": {"face": "(2 0 -2 1)", "terminations": ["Se (out of BaSe3), with BaSe (out of BaSe3) at 0.46 Å and Zr at 1.66 Å beneath it as cut", "2 Se (out of BaSe3), with Zr at 0.27 Å, BaSe2 (out of BaSe3) at 0.49 Å and Zr at 1.66 Å beneath it as cut"]}, "method": {"name": "r²SCAN+rVV10 on a slab", "program": "dft", "known_error": "In our r²SCAN tests, work functions were 0.2 eV too low on average and up to 0.7 (37 faces of 16 crystals), and five elements' mean surface energies within 21% of measurement; compounds' are untested."}, "notes": ["The surface stress is rough: in our test on one face of a metal, it went from 0.8 to 1.9 N/m with the mesh and the thickness.", "The cut isn't flat, but goes round some atoms.", "The cut breaks 17.7 Ba–Se (3.58 to 3.76 Å), 2.9 Zr–Se (2.68 Å) and 1.0 Zr–Zr (3.19 Å) bonds per nm², for the two new faces together.", "The slab's two sides differ, so its energy and stress are their means, and any pair of numbers is in the order of the terminations.", "The slab is bare and stoichiometric. A learned potential (PET-OMat) chose its cut and starting positions, from which r²SCAN+rVV10 relaxed it, with its middle held. A reconstruction may have been missed, and no other thickness was tried.", "The remaining notes are on the crystal's structure and ground state.", "A real form can lie above another if it is made at high pressure or temperature. DFT can also misrank two forms, as r²SCAN puts rutile above anatase, and hcp Co above bcc."], "caution": "Some of these results are doubtful; see the notes after them.", "structure": {"cell": {"a": 7.161, "c": 6.389}, "sites": [["Ba", "2c", "1/3", "2/3", 0.25], ["Zr", "2a", 0, 0, 0], ["Se", "6h", 0.8268, 0.6536, 0.25]], "relaxed_in": "r²SCAN+rVV10", "starting_structure": "a calculated one from the Materials Project", "slab": {"atoms": 40, "thickness_A": 11.2, "surface_cell": {"a": 7.16, "b": 14.65, "gamma": 75.8}}}, "values": {"mean_surface_energy_J_per_m2": 0.47, "work_function_eV": null, "mean_tensile_surface_stress_averaged_over_directions_N_per_m": 0.6, "outer_atoms_move_out_from_slab_middle_A": [{"Se": -0.37}, {"Se": -0.04}]}, "ground_state": {"method": "r²SCAN+rVV10", "program": "dft", "energy_above_hull_meV_per_atom": 76, "magnetic_order": "none"}, "notes_on_the_results": {"notes": ["The crystal has next to no gap, but the slab has one of 0.32 eV, and its Fermi level is taken at the middle of that. So its levels are unreliable, and aren't given as values.", "Relaxing moves Se atoms by up to 2.0 Å, so the values are of a face that has rearranged, and may no longer end as it was cut.", "Relaxed in a learned potential, the crystal itself gains a little by distorting, which may have lowered this surface energy by up to 0.02 J/m².", "The remaining notes are on the crystal's structure and ground state.", "The crystal lies 76 meV per atom above another structure of this formula, one from the Materials Project in space group Pnma.", "The ground state's bands, in r²SCAN+rVV10, touch or overlap only slightly, and that functional can close a real gap."]}, "run_times": {"this_property": ["The learned potential PET-OMat, first guess at the structure, which DFT may not use (10 atoms): 9 s on 4 vCPUs (AMD EPYC).", "The learned potential PET-OMat, screening and relaxations of candidate slabs, 4 runs (at most 112 atoms): from 2.1 min (1 face) to 6.1 min (12 faces) on 16 vCPUs (Intel Xeon), summing to 13 min.", "r²SCAN+rVV10 relaxation in a fixed cell, 3 runs (cell with vacuum, 6 steps): from 91 s (30 atoms, 24 k-points) to 2.2 min (40 atoms, 18 k-points) on 16 vCPUs (AMD EPYC), summing to 5.6 min.", "r²SCAN+rVV10 single point, 6 runs: from 24 s (10 atoms, 756 k-points) to 2.3 min (40 atoms, 36 k-points, cell with vacuum) on 16 vCPUs (AMD EPYC), summing to 7.9 min.", "r²SCAN+rVV10 single point with band energies, 3 runs (cell with vacuum): from 1.8 min (30 atoms, 48 k-points, bands at 17 k-points) to 3.8 min (40 atoms, 32 k-points, bands at 17 k-points) on 16 vCPUs (AMD EPYC), summing to 9.2 min.", "Together these used 9.5 vCPU-hours.", "These runs were for 3 cuts of its faces together."]}}